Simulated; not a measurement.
{"formula": "NaAu(CN3S2)2·3H2O", "space_group": "P-1", "property": "surface energy and band edges", "of": {"face": "(1 0 0)", "termination": "HO (out of NSHO2), with 2 H (out of N2H2) at 0.23 Å, 2 N (out of N2H2) at 0.89 Å, NSO (out of NSHO2) at 1.09 Å and N at 1.22 Å beneath it as cut"}, "method": {"name": "r²SCAN+rVV10 on a slab, with HSE06 for the band edges that are marked so", "program": "dft", "known_error": "In our tests on ten faces, ionisation energies were on average 0.4 eV off in HSE06 and 0.8 in r²SCAN, and up to 1.1 and 1.7 too low (MgO), and seven faces' affinities 0.3 and 0.4 eV off on average, and up to 0.9 and 1.2; the surface energy is untested."}, "notes": ["Layers, chains or molecules can stay where the learned potential left them, with forces under the limit, so the outer atoms' moves are unsure.", "The cut isn't flat, but goes round some atoms.", "The cut breaks 2.4 Na–O (2.42 to 2.45 Å) bonds per nm², besides 1.2 H···N (1.94 Å) hydrogen bonds, for the two new faces together.", "The slab is bare and stoichiometric. A learned potential (PET-OMat) chose its cut and starting positions, from which r²SCAN+rVV10 relaxed it, with its middle held. A reconstruction may have been missed.", "The values leave out spin–orbit coupling.", "The remaining notes are on the crystal's structure and ground state.", "In our tests on compounds of Rh, Ir, Pd, Pt or Au with oxygen or a halogen, the gap in r²SCAN+rVV10 was typically 30 to 50% narrower than HSE06's, which may itself be too wide."], "caution": "Some of these results are doubtful; see the notes after them.", "structure": {"cell": {"a": 3.647, "b": 12.289, "c": 13.911, "alpha": 101.39, "beta": 92.59, "gamma": 98.99}, "sites": [["Na", "2i", 0.2148, 0.2835, 0.3777], ["Au", "2i", 0.184, 0.3887, 0.9683], ["C", "2i", 0.0442, 0.7319, 0.2565], ["C", "2i", 0.2518, 0.2395, 0.1262], ["O", "2i", 0.2186, 0.5914, 0.6453], ["O", "2i", 0.338, 0.3796, 0.5461], ["O", "2i", 0.3411, 0.8377, 0.5923], ["N", "2i", 0.1168, 0.7541, 0.3546], ["N", "2i", 0.2641, 0.1956, 0.2065], ["N", "2i", 0.3124, 0.8568, 0.3885], ["N", "2i", 0.3548, 0.0927, 0.1863], ["N", "2i", 0.3989, 0.9169, 0.3253], ["N", "2i", 0.4113, 0.0535, 0.0972], ["H", "2i", 0.1802, 0.328, 0.5798], ["H", "2i", 0.2554, 0.5183, 0.6075], ["H", "2i", 0.2126, 0.5811, 0.7125], ["H", "2i", 0.353, 0.8598, 0.5289], ["H", "2i", 0.4093, 0.9087, 0.6396], ["H", "2i", 0.4118, 0.6221, 0.429], ["S", "2i", 0.1504, 0.3713, 0.1296], ["S", "2i", 0.2131, 0.3923, 0.804], ["S", "2i", 0.2303, 0.846, 0.2108], ["S", "2i", 0.3523, 0.1475, 0.026]], "relaxed_in": "r²SCAN+rVV10", "starting_structure": "a measured one from the Crystallography Open Database", "slab": {"atoms": 230, "thickness_A": 18.0, "surface_cell": {"a": 12.29, "b": 13.91, "gamma": 101.4}}}, "values": {"surface_energy_J_per_m2": 0.18, "ionisation_energy_eV": 5.69, "electron_affinity_eV": 3.59, "ionisation_energy_hse06_eV": 6.07, "electron_affinity_hse06_eV": 3.25, "gap_at_face_eV": 2.1, "tensile_surface_stress_averaged_over_directions_N_per_m": 0.0, "outer_atoms_move_out_from_slab_middle_A": {"O": -0.66, "H": -0.93}}, "ground_state": {"method": "r²SCAN+rVV10", "program": "dft", "energy_above_hull_meV_per_atom": 243, "magnetic_order": "none"}, "notes_on_the_results": {"notes": ["Relaxing moves O atoms by up to 1.1 Å, so the values are of a face that has rearranged, and may no longer end as it was cut.", "Another cut of this face, which the learned potential puts about as low or lower, wasn't calculated to the end or failed a check."]}, "run_times": {"this_property": ["The learned potential PET-OMat, first guess at the structure, which DFT may not use (46 atoms): 14 s on 4 vCPUs (Intel Xeon).", "The learned potential PET-OMat, screening and relaxations of candidate slabs, 4 runs: from 3.5 min (at most 128 atoms, 1 face) to 23 min (at most 200 atoms, 7 faces) on 16 vCPUs, summing to 43 min.", "r²SCAN+rVV10 relaxation in a fixed cell, 9 runs (cell with vacuum): from 53 s (46 atoms, 10 k-points, 7 steps) to 5.2 min (138 atoms, 4 k-points, 10 steps) on 16 vCPUs, summing to 19 min.", "r²SCAN+rVV10 single point, 16 runs: from 7 s (46 atoms, 28 k-points) to 2.0 min (230 atoms, 4 k-points, cell with vacuum) on 16 vCPUs, summing to 9.7 min.", "r²SCAN+rVV10 single point with band energies, 5 runs: from 17 s (46 atoms, 20 k-points, bands at 1 k-point) to 5.7 min (230 atoms, 4 k-points, bands at 14 k-points, cell with vacuum) on 16 vCPUs, summing to 9.0 min.", "HSE06 single point with band energies (46 atoms, 20 k-points, bands at 2 k-points): 71 s on 32 vCPUs (Intel Xeon).", "HSE06 single point, 4 runs (cell with vacuum): from 47 s (138 atoms, 1 k-point) to 65 s (46 atoms, 4 k-points) on 16 vCPUs, summing to 3.6 min.", "Together these used 23 vCPU-hours.", "These runs were for 5 cuts of its faces together."]}}